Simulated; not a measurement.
{"formula": "La2Ti2O7", "space_group": "P2_1", "property": "point defect", "of": {"defect": "interstitial H"}, "method": {"name": "DD-RSH-CAM supercell at one k-point, with the atoms relaxed from where r²SCAN left them after a search in PBEsol, and corrected for its size, with r²SCAN's changes of energy in a larger supercell of 176 atoms", "program": "Our DFT code for the hybrid's energies, with VASP 6.6.1 for the search and the defect's orbitals, our DFT code for the band gap and the permittivities, and pydefect 0.10.1 for the correction", "known_error": "Hydrogen's levels were 0.13 eV from measured ones on average in eight semiconductors, though in wide gaps it came out deep where a shallow state is also seen; those tests had no larger supercell and no relaxation in the hybrid. Those checks against measurement, and any on this hybrid's levels in the notes, took its energies from VASP, and weren't repeated with our DFT code's, which are used here."}, "notes": ["Charges from +1 to −1 were calculated, in a supercell of 88 atoms whose images lie 9.6 Å apart. There, at one mean-value k-point, away from Γ, VASP relaxed 47 defect structures with PBEsol, and then, with r²SCAN, the best at each charge that the defect held. A relaxation stops, often at its first step in the second functional, once it is predicted to gain under 4 meV more in the first or 8 meV in the second, and that gain is counted. One that runs out of steps may have up to 50 meV left. The size correction (after Kumagai and Oba) uses a static permittivity of 39 to 93 by axis.", "Only its likeliest places were calculated, so a lower one may have been missed. Only the nearest neighbours are listed, so longer bonds may be left out.", "The remaining notes are on the crystal's structure and ground state.", "In a wide-gap oxide of Ti, V, Nb, Ta, Mo or W, the gap in r²SCAN is typically 0 to 15% below the measured edge of absorption, by our tests."], "structure": {"cell": {"a": 7.784, "b": 5.564, "c": 13.078, "beta": 98.57}, "sites": [["La", "2a", 0.1474, 0, 0.0819], ["La", "2a", 0.2267, 0.5906, 0.4026], ["La", "2a", 0.2792, 0.0963, 0.6148], ["La", "2a", 0.3505, 0.5429, 0.8894], ["Ti", "2a", 0.0318, 0.5845, 0.6193], ["Ti", "2a", 0.0775, 0.0533, 0.8225], ["Ti", "2a", 0.4168, 0.5491, 0.1741], ["Ti", "2a", 0.4726, 0.0858, 0.379], ["O", "2a", 0.0334, 0.3308, 0.5178], ["O", "2a", 0.0297, 0.8959, 0.686], ["O", "2a", 0.0864, 0.7929, 0.9076], ["O", "2a", 0.1033, 0.3861, 0.7266], ["O", "2a", 0.1216, 0.2734, 0.9303], ["O", "2a", 0.1741, 0.6319, 0.1952], ["O", "2a", 0.2233, 0.0508, 0.3924], ["O", "2a", 0.2733, 0.6612, 0.5932], ["O", "2a", 0.3274, 0.0217, 0.8084], ["O", "2a", 0.3834, 0.2782, 0.1028], ["O", "2a", 0.4033, 0.7633, 0.0611], ["O", "2a", 0.4381, 0.4001, 0.3154], ["O", "2a", 0.476, 0.3302, 0.5197], ["O", "2a", 0.4897, 0.8919, 0.2704]], "relaxed_in": "r²SCAN", "starting_structure": "a measured one from the Crystallography Open Database"}, "values": {"host_band_gap_eV": 5.81, "stable_charges": [1, 0, -1], "transition_levels": [{"charges": "+1/0", "above_valence_band_eV": 4.55, "below_conduction_band_eV": 1.26}, {"charges": "0/-1", "above_valence_band_eV": 5.13, "below_conduction_band_eV": 0.68}], "capture_of_a_carrier": {"charge_before": 0, "captures": "hole", "zero_phonon_line_eV": 4.55, "relaxation_energy_eV": 1.22, "mean_phonon_energy_meV": 86, "huang_rhys_factor": null, "classical_barrier_to_nonradiative_capture_eV": null, "emission_peak_if_radiative_eV": 3.34, "emission_width_at_300_K_eV": 0.79}}, "ground_state": {"method": "r²SCAN", "program": "our DFT code", "energy_above_hull_meV_per_atom": 0, "magnetic_order": "none"}, "notes_on_the_results": {"notes": ["VASP then relaxed the perfect cell and four of the defect's structures in DD-RSH-CAM, on the same lattice. The perfect cell's atoms moved by up to 0.07 Å, which gained 0.48 eV, and the defect's structures were given the same moves beforehand. The valence-band top is the perfect cell's highest level, moved by r²SCAN's step from its k-point to the true top. The gap of 5.81 eV is DD-RSH-CAM's by our DFT code on r²SCAN's structure, plus the 0.20 eV by which relaxing widened it at the cell's k-point. DD-RSH-CAM's share of exact exchange falls from 100% at short range to 19% at long range, which is the inverse of the crystal's electronic permittivity, and is half way between at 0.3 Å. Where a band edge is made of d levels whose shell isn't full, DD-RSH-CAM's gap can be far too wide: by 1 to 3 eV in the monoxides from MnO to NiO (Liu et al., 2020, J. Phys.: Condens. Matter 32, 015502). In our tests it is 0.7 eV too wide in TiO₂, whose shell is empty, and in LiCoO₂, whose cobalt has no moment, it is 6.5 eV where HSE06 gives 4.2. Our DFT code then relaxed each of VASP's DD-RSH-CAM supercells further, with its own PAW files, starting from VASP's spins, and sought no other spin. The hybrid's structures, energies and forces, the potentials for its size corrections and the perfect cell's moves, gain and levels are all our DFT code's. VASP's runs give only the shapes and heights of the defect's orbitals, which decide whether a state counts, and the atoms' shares of the spin.", "With r²SCAN, VASP also relaxed the states that are stable or nearly so in a larger supercell, of 176 atoms whose images lie 13.6 Å apart, and corrected them likewise. That changed their energies by 0.00 eV at +1, −0.01 eV at 0 and 0.00 eV at −1. DD-RSH-CAM wasn't run in that cell, and its energies at those charges are given the same changes.", "As the Fermi level rises through the gap, the defect's charge goes from +1 to 0, then −1. (+1/0) lies 4.55 eV above the valence-band top and 1.26 eV below the conduction-band bottom. (0/−1) lies 5.13 eV above the valence-band top and 0.68 eV below the conduction-band bottom.", "Counting from the valence-band top, the study from r²SCAN's energies, in HSE06's gap of 4.5 eV, has (+1/−1) at 4.00 eV. That puts (+1/−1) 0.48 eV below HSE06's conduction-band bottom.", "At a charge of +1, it has 1 O at 0.97 Å. At a charge of 0, with one unpaired electron and 95% of the atoms' spin on one Ti, it has 1 O at 0.97 Å. At a charge of −1, it has 1 Ti at 1.76 Å and 1 La at 2.23 Å.", "At a charge of 0 the defect can capture a hole from the valence-band top, which frees 4.55 eV. The atoms then move, and give 1.22 eV to phonons, so the emission peaks at 3.34 eV. Of that relaxation, 0.29 eV is the correction for the cell's size, mostly for the ions' polarisation beyond it. The motion and its forces are only those within the cell. By the forces that set off that motion, the phonons' mean energy is 86 meV. That makes the band 0.76 eV wide at half its height in the cold, and 0.79 eV at 300 K. The classical barrier to capture and the Huang–Rhys factor are too sensitive to the small forces that were left on the initial structure to be given. Any error in DD-RSH-CAM's gap passes into these energies. Stiff modes rule the phonons' mean energy, so a Huang–Rhys factor made from it would be a lower bound. This hybrid's light wasn't checked against measurement."]}, "run_times": {"this_property": ["Our DFT code, r²SCAN DFPT permittivity and Born charges with their ground state (44 atoms, 18 k-points, further k-points of its own for the field's response): 51 s on 16 vCPUs (AMD EPYC).", "Our DFT code, RPA@r²SCAN dielectric matrix at one q-point with its ground state (44 atoms, 2 k-points, 2,336 empty bands, 100 eV screening cutoff): 2.1 min on 16 vCPUs (Intel Xeon).", "Our DFT code, DD-RSH-CAM single point (44 atoms, 12 k-points): 3.9 min on 16 vCPUs (AMD EPYC).", "Our DFT code, DD-RSH-CAM's screened stand-in single point with band energies (44 atoms, 12 k-points, bands at 7 k-points): 8.2 min on 16 vCPUs (AMD EPYC).", "Our DFT code, r²SCAN single point (44 atoms, 18 k-points): 28 s on 4 vCPUs (Intel Xeon 6975P-C).", "Our DFT code, HSE06 single point with band energies (44 atoms, 12 k-points, bands at 7 k-points): 14 min on 16 vCPUs (AMD EPYC).", "Our DFT code, r²SCAN single point with band energies (44 atoms, 36 k-points, bands at 4 k-points): 53 s on 4 vCPUs (AMD EPYC 9R45).", "Our DFT code, r²SCAN DFPT Γ-point phonons, permittivity and Born charges with their ground state (44 atoms, 18 k-points, further k-points of its own for the field's response): 3.8 min on 16 vCPUs (AMD EPYC).", "Our DFT code, r²SCAN DFPT Γ-point phonons with their ground state (44 atoms, 72 k-points): 27 min on 16 vCPUs (AMD EPYC).", "pydefect, finite-size charge corrections, 60 runs: 2 to 7 s each on 4 vCPUs, summing to 2.5 min.", "pydefect, finite-size charge corrections, 3 runs: 3 s each on 16 vCPUs (AMD EPYC), summing to 9 s.", "Our DFT code, DD-RSH-CAM single point of a supercell, 2 runs (1 k-point): 97 s (89 atoms) and 3.7 min (88 atoms) on 16 vCPUs (Intel Xeon).", "Our DFT code, DD-RSH-CAM further relaxation of a supercell's atoms, 5 runs (1 k-point): from 13 min (89 atoms, 10 steps) to 60 min (89 atoms, spin-polarised, 11 steps) on 16 vCPUs (Intel Xeon), summing to 2.3 h.", "Its runs, timed or not, include those on the perfect crystal, and the semilocal search for the defect's structures."]}}